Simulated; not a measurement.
{"material": "amorphous Si₂₀As₁₃Se₆₇", "family": "selector and phase-change alloys", "design": {"base": "Se", "second": "Si", "second_percent": 20, "third": "As", "third_percent": 13, "fourth": null, "fourth_percent": 0}, "nominal_atomic_percent": {"As": 13.0, "Se": 67.0, "Si": 20.0}, "method": "One cell of this glass, which learned potentials quenched from the melt and DFT then relaxed. One cell's values scatter about the glass's. The melts were cooled under a load, which was chosen to bring six trial glasses near their measured densities. So fast a quench leaves more disorder than a real glass has, and the composition may really crystallise or unmix. VASP then calculated the cells in r²SCAN+rVV10 at one k-point, without spin. A cell counts as relaxed if no force is over 0.15 eV/Å. A learned potential proposes how the ions follow a strain or a field, and directions in which it slides are pinned. That can leave one cell's modulus a fifth too high. The moduli are Voigt's averages, an upper bound. Neighbours are counted within 0.4 Å of the sum of their covalent radii but not across four-membered rings, and their means are over the atoms. The mean bond length averages each kind of bond's median. The formation energy is from the elements' crystals and molecules, whose runs had their own cutoff and k-meshes, with no correction. The electrons' responses are plain r²SCAN's. The spectrum is of independent electrons on a finer mesh, with the empty bands raised by HSE06's shift. Tauc's line is fitted where α is 100,000 to 400,000 per cm. The index is at 1550 nm, from that spectrum alone. The index leaves out the defects' absorption, below the Tauc gap or under 0.25 eV in r²SCAN. A nearly gapless cell's index can be a fifth from the others'.", "check_against_measurements": {"summary": "Against measurements on chalcogenide films and glasses, this method's mean error, and its root-mean-square error in a change, were: density 3% low and 4% (32 cases, and 1 with no value); Young's modulus 14% low and 20% (32 cases); index 7% high and 11% (18 cases); dielectric constant κ 4% high and 24% (8 cases, and 2 with no value); Tauc gap 22% low and 29% (27 cases). Over amorphous materials of all sorts, they were 1% high and 2% for 50 bond lengths, and 1% high and 13% for 53 coordination numbers. Between like materials the Tauc gap did no better than predicting no change. There were too few cases to judge dielectric constant κ. No formation energy or thermal conductivity was compared.", "properties": {"density": {"bar": "met", "least_change_taken_as_resolved": "10%"}, "Young's modulus": {"bar": "missed, with an error in a change of 20%, against a bar of 13% and 44% for predicting no change", "least_change_taken_as_resolved": "22%"}, "refractive index": {"bar": "missed, with an error in a change of 11%, against a bar of 3.5% and 22% for predicting no change", "least_change_taken_as_resolved": "13%"}, "mean bond length": {"bar": "missed, with an error in a change of 2.7% among films, against a bar of 2% and 22% for predicting no change", "least_change_taken_as_resolved": "4%"}, "mean coordination number": {"bar": "missed, with an error in a change of 13% (15% among films), against a bar of 10% and 69% for predicting no change", "least_change_taken_as_resolved": "17%"}}, "failed": {"Tauc gap, between like materials": "an error in a change of 29%, against a bar of 9% and 24% for predicting no change"}}, "atoms_in_the_cell": {"As": 14, "Se": 68, "Si": 20}, "density_g_per_cm3": 3.649, "youngs_modulus_gpa": 10.13, "mean_coordination": 2.529, "mean_bond_length_angstrom": 2.34, "formation_energy_ev_per_atom": -0.25, "static_dielectric_constant": 7.333, "refractive_index": 2.32, "tauc_gap_ev": 1.829, "bulk_modulus_gpa": 10.152, "shear_modulus_gpa": 3.798, "electronic_dielectric_constant": 5.367, "hse06_gap_between_levels_at_gamma_ev": 1.683, "failures": [], "structure_from_the_learned_potential": {"cubic_cell_side_angstrom": 14.578, "positions_angstrom": {"As": [[1.68, 3.777, 9.912], [2.43, 6.18, 0.069], [13.134, 5.103, 8.878], [3.135, 11.971, 11.128], [10.719, 0.716, 7.381], [7.385, 0.849, 4.863], [12.805, 10.124, 13.117], [11.367, 2.888, 0.017], [9.796, 3.919, 7.984], [4.572, 11.868, 8.016], [13.167, 11.234, 8.108], [1.847, 7.145, 6.146], [3.412, 0.576, 10.513], [4.626, 3.848, 3.969]], "Se": [[0.338, 9.038, 6.035], [11.972, 5.177, 13.955], [11.076, 4.509, 9.981], [11.464, 2.912, 6.584], [2.406, 7.321, 12.477], [12.145, 0.225, 9.252], [8.687, 12.683, 8.797], [5.726, 8.176, 11.1], [1.753, 1.976, 11.524], [6.361, 10.666, 6.794], [12.248, 11.267, 3.245], [3.518, 13.888, 12.548], [6.148, 4.271, 8.746], [1.851, 9.582, 2.834], [3.185, 4.425, 6.609], [11.571, 11.052, 9.869], [7.58, 4.403, 5.471], [10.764, 6.59, 6.078], [7.898, 5.141, 11.611], [3.678, 11.725, 4.924], [5.57, 14.039, 7.425], [4.308, 10.342, 13.703], [8.927, 1.731, 8.626], [0.518, 2.39, 8.319], [2.022, 7.252, 8.571], [14.174, 13.114, 0.406], [13.373, 1.891, 13.7], [14.365, 4.887, 10.961], [4.458, 4.667, 12.181], [0.54, 13.058, 4.133], [12.727, 7.55, 8.75], [2.146, 13.383, 9.401], [5.381, 11.66, 10.264], [3.995, 1.486, 4.29], [0.596, 10.374, 13.781], [5.58, 9.698, 2.524], [2.566, 4.744, 2.981], [6.215, 7.158, 14.451], [8.632, 0.892, 13.942], [0.423, 10.466, 9.472], [13.244, 8.009, 11.996], [1.255, 4.18, 13.987], [0.711, 1.956, 4.947], [6.087, 3.81, 2.007], [6.409, 1.574, 11.373], [0.226, 7.185, 0.832], [5.681, 0.272, 3.265], [10.351, 12.441, 0.038], [4.326, 7.982, 5.4], [6.715, 12.795, 0.732], [13.583, 13.633, 7.837], [9.414, 5.445, 2.664], [8.106, 10.163, 12.945], [8.875, 8.673, 8.787], [10.052, 2.275, 12.681], [3.209, 12.79, 1.409], [10.429, 10.483, 6.235], [1.539, 1.347, 1.566], [11.791, 8.936, 0.354], [13.587, 4.125, 2.492], [8.9, 10.026, 2.167], [7.808, 8.09, 5.081], [4.542, 2.833, 7.745], [6.567, 1.936, 13.725], [8.498, 13.302, 5.046], [12.482, 0.547, 2.682], [14.387, 5.397, 5.884], [9.039, 1.745, 3.311]], "Si": [[7.983, 3.757, 3.296], [6.115, 9.061, 13.16], [6.188, 3.782, 10.971], [13.975, 4.992, 0.424], [13.458, 13.047, 2.56], [0.984, 3.623, 6.471], [4.959, 11.349, 1.081], [9.481, 8.431, 6.595], [10.938, 10.741, 1.455], [8.921, 6.128, 4.787], [3.83, 9.627, 4.037], [13.995, 0.753, 0.975], [1.021, 3.063, 2.979], [0.175, 8.52, 8.258], [2.196, 11.806, 3.228], [6.069, 6.302, 12.352], [0.507, 8.22, 13.235], [8.379, 11.299, 0.337], [7.333, 12.687, 6.934], [9.825, 10.737, 8.433]]}}, "structure_relaxed_by_dft": {"cubic_cell_side_angstrom": 14.701, "positions_angstrom": {"As": [[1.729, 3.908, 10.038], [2.497, 6.26, 0.208], [13.211, 5.21, 9.014], [2.999, 12.124, 11.269], [10.737, 0.828, 7.481], [7.361, 0.692, 4.912], [12.876, 10.112, 13.062], [11.502, 2.969, 0.037], [9.804, 4.01, 8.272], [4.446, 12.005, 8.079], [13.328, 11.326, 7.936], [1.953, 7.03, 6.392], [3.432, 0.612, 10.623], [4.67, 3.944, 4.042]], "Se": [[0.551, 8.978, 6.093], [12.137, 5.277, 14.187], [11.138, 4.836, 10.17], [11.467, 3.085, 6.806], [2.486, 7.49, 12.776], [12.347, 0.162, 9.148], [8.741, 12.753, 8.707], [5.784, 8.295, 11.189], [1.861, 2.093, 11.656], [6.215, 10.653, 6.971], [12.5, 11.305, 3.033], [3.521, 14.042, 12.665], [6.109, 4.116, 8.923], [1.914, 9.71, 2.611], [3.311, 4.37, 6.739], [11.723, 11.213, 9.685], [7.604, 4.331, 5.592], [10.797, 6.549, 6.202], [7.885, 5.156, 11.71], [3.7, 11.638, 4.908], [5.577, 14.105, 7.433], [4.366, 10.539, 13.772], [9.146, 1.761, 9.012], [0.582, 2.473, 8.446], [2.007, 7.288, 8.877], [14.418, 13.329, 0.305], [13.535, 2.006, 13.84], [14.468, 4.922, 11.087], [4.449, 4.818, 12.331], [0.598, 13.117, 4.052], [12.878, 7.661, 8.804], [2.07, 13.57, 9.54], [5.21, 11.715, 10.325], [4.058, 1.575, 4.429], [0.467, 10.45, 13.88], [5.698, 9.873, 2.428], [2.547, 4.805, 3.116], [6.281, 7.305, 14.54], [8.799, 0.986, 14.066], [0.424, 10.613, 9.41], [13.477, 7.955, 12.076], [1.294, 4.285, 14.157], [0.67, 1.999, 5.051], [6.167, 3.789, 2.104], [6.277, 1.589, 11.671], [0.289, 7.229, 0.946], [5.635, 0.336, 3.282], [10.46, 12.554, 14.606], [4.279, 7.748, 4.904], [6.829, 12.989, 0.7], [13.698, 13.742, 7.621], [9.518, 5.326, 2.811], [8.143, 10.308, 13.033], [8.982, 8.805, 8.783], [10.191, 2.407, 12.812], [3.325, 12.98, 1.419], [10.478, 10.497, 6.118], [1.575, 1.39, 1.652], [11.785, 9.002, 0.196], [13.726, 4.128, 2.563], [9.023, 10.23, 2.146], [7.846, 8.046, 5.131], [4.381, 2.718, 8.109], [6.695, 1.987, 13.989], [8.346, 13.192, 4.978], [12.628, 0.496, 2.633], [14.639, 5.488, 6.038], [9.079, 1.638, 3.447]], "Si": [[8.045, 3.673, 3.426], [6.15, 9.213, 13.246], [6.137, 3.794, 11.184], [14.145, 5.049, 0.519], [13.668, 13.148, 2.444], [1.08, 3.645, 6.575], [5.062, 11.535, 1.021], [9.548, 8.453, 6.6], [11.05, 10.849, 1.32], [8.957, 6.066, 4.906], [3.873, 9.601, 3.84], [14.171, 0.812, 0.966], [1.036, 3.093, 3.074], [0.236, 8.582, 8.338], [2.288, 11.884, 3.166], [6.107, 6.418, 12.45], [0.512, 8.256, 13.445], [8.463, 11.464, 0.284], [7.259, 12.653, 6.938], [9.926, 10.851, 8.318]]}}, "run_times": ["melt and quench on a learned NEP in LAMMPS, and an anneal on PET-MAD-S 1.6, 6 runs (98 to 102 atoms): 1,008 to 1,158 s each on 4 vCPUs (AMD EPYC).", "r²SCAN+rVV10 relaxation in VASP, 6 runs (98 to 102 atoms): 344 to 1,510 s each on 16 vCPUs (AMD EPYC, Intel Xeon).", "r²SCAN response to a field in VASP, 4 runs (98 to 102 atoms): 769 to 2,119 s each on 16 vCPUs (AMD EPYC, Intel Xeon).", "r²SCAN+rVV10 force constants in VASP, 4 runs (98 to 102 atoms): 693 to 988 s each on 16 vCPUs (AMD EPYC).", "r²SCAN+rVV10 elastic constants in VASP, 6 runs (98 to 102 atoms): 870 to 1,180 s each on 16 vCPUs (AMD EPYC, Intel Xeon).", "HSE06 levels in VASP, 4 runs (98 to 102 atoms): 182 to 283 s each on 16 vCPUs (AMD EPYC).", "r²SCAN optical spectrum in VASP, 4 runs (98 to 102 atoms): 376 to 1,246 s each on 16 vCPUs (AMD EPYC, Intel Xeon)."]}